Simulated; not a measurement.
{"formula": "SrTiGeO5", "space_group": "P2_1/c", "property": "pair of antisites", "of": {"defect": "Ge and Ti on each other's sites", "charge": 0}, "method": {"name": "r²SCAN supercell, relaxed in a fixed cell", "program": "dft", "known_error": "It wasn't checked against measurement; in our tests larger cells changed it by up to 0.52 eV, and may change it by more where the two atoms aren't neighbours or leave their sites."}, "notes": ["Two nearby atoms of unlike elements, from among Ge, Sr and Ti, were exchanged in a supercell of 96 atoms that repeats every 11.3 Å, and all atoms were relaxed in the fixed cell.", "Only the neutral defect was calculated, though in a crystal with a gap a charged one may cost less.", "The remaining notes are on the crystal's structure and ground state.", "In a wide-gap oxide of Ti, V, Nb, Ta, Mo or W, the gap in r²SCAN is typically 0 to 15% below the measured edge of absorption, by our tests."], "values": {"energy_to_exchange_two_nearby_atoms_eV": 0.66}, "structure": {"cell": {"a": 6.801, "b": 9.08, "c": 7.228, "beta": 113.48}, "sites": [["Sr", "4e", 0.2529, 0.0792, 0.2453], ["Ti", "4e", 0.2491, 0.7476, 0.988], ["Ge", "4e", 0.2489, 0.0635, 0.7482], ["O", "4e", 0.0546, 0.1842, 0.5843], ["O", "4e", 0.1499, 0.5457, 0.393], ["O", "4e", 0.2516, 0.6911, 0.7504], ["O", "4e", 0.3461, 0.5439, 0.1008], ["O", "4e", 0.4438, 0.1819, 0.9162]], "relaxed_in": "r²SCAN", "starting_structure": "a calculated one from the Materials Project"}, "ground_state": {"method": "r²SCAN", "program": "dft", "energy_above_hull_meV_per_atom": 0, "magnetic_order": "none"}, "notes_on_the_results": {"notes": ["The cheapest pair is Ge–Ti (3.55 Å), whose exchange takes 0.66 eV.", "The mean distance to the atoms that were nearest to each site goes from 1.76 to 1.82 Å with Ti on Ge's site (4 O) and from 1.92 to 1.86 Å with Ge on Ti's site (3 O).", "The crystal's gap in r²SCAN is 3.37 eV, and the swap leaves no level deep in it, and no free electrons or holes.", "A learned potential (PET-OMat) gave DFT its first guesses, and found no other low minimum by pushing the atoms around this pair, leaving aside any in which it goes back. Also relaxed: Ge–Ti (3.61 Å), at the same energy; Ge–Ti (3.39 Å), 0.03 eV higher; Ge–Ti (3.35 Å), 0.04 eV higher. Further pairs were relaxed only with that potential, which puts Sr–Ti (3.45 Å), Sr–Ti (3.53 Å), Ge–Sr (3.24 Å) and 5 more higher, though it can misrank them."]}, "run_times": {"this_property": ["The learned potential PET-OMat, relaxations of a supercell with an antisite pair (96 atoms, 12 defect positions): 2.0 min on 16 vCPUs (AMD EPYC).", "r²SCAN relaxation in a fixed cell, 5 runs (96 atoms, 8 k-points): from 51 s to 55 s (both of those: 7 steps) on 16 vCPUs (AMD EPYC), summing to 4.4 min.", "r²SCAN single point, 13 runs: from 25 s (32 atoms, 54 k-points) to 76 s (96 atoms, 8 k-points, spin-polarised) on 16 vCPUs (AMD EPYC), summing to 13 min.", "r²SCAN single point (32 atoms, 24 k-points): 21 s on 4 vCPUs (AMD EPYC).", "Together these used 5.2 vCPU-hours.", "Its runs, timed or not, include those on the perfect crystal."]}}